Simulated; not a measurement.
{"series": "Gases in amorphous SiBCN with 8% H", "what_changes": "the gas", "about": "These values are gathered from the members' own records, and the series may have further members that aren't given here. A pair of members is compared in the methods that have both. The methods disagree on it if two put it in opposite orders, each by more than any stated margin, and it's otherwise too close to tell if one is within that margin. Signs are counted likewise. A percentage is null where the mean size is within the margin. Agreement between methods doesn't show that they're right.", "quantities": [{"quantity": "the energy of solution at the lowest site, above the free gas, in eV", "methods_and_checks": ["Plane-wave PAW DFT in VASP 6.6.1, at Γ, as medians over up to five periodic amorphous cells of about 100 to 150 atoms, each with one whole, neutral molecule or atom of the gas. The cells were quenched by a learned potential, or built by bond switching with an assumed chemistry, and then relaxed by DFT. A learned potential proposed the sites and paths, with N₂ standing in for O₂ and NO, and r²SCAN+rVV10 converged those that decide. The other methods are single points at its structures, and r²SCAN alone lacks long-range dispersion. There is no zero-point or thermal term. Only the whole gas is followed. One that reacts with a film may be held more tightly, or pass through in another form, which these values leave out. r²SCAN+rVV10's medians, with zero-point energy, were compared with measurements by marks that were set beforehand. For He, Ne, H₂, O₂, Ar and N₂ in plain, melt-quenched amorphous SiO₂ they're 0.07 eV from silica glass's heats of solution on average, and five bind too strongly. That passes the mark of 0.1 eV, but is 64% of their mean size, so it shows little more than that they're small. SiO₂ of ordinary density that was built by bond switching does the same. No other member was checked."], "members": [{"member": "He", "note": "In 5 of 5 cells, r²SCAN+rVV10 gives -0.05, -0.05, -0.04, -0.05 and -0.04.", "r²SCAN+rVV10": -0.05, "rev-vdW-DF2": -0.06, "PBE0-D3(BJ)": -0.05, "r²SCAN": 0.0}, {"member": "Ne", "note": "In 5 of 5 cells, r²SCAN+rVV10 gives -0.19, -0.18, -0.16, -0.18 and -0.16.", "rev-vdW-DF2": -0.12, "PBE0-D3(BJ)": -0.09, "r²SCAN": -0.06}, {"member": "Ar", "note": "In 5 of 5 cells, r²SCAN+rVV10 gives -0.29, -0.31, -0.34, -0.16 and -0.30. Doubts: the film settled round the gas.", "r²SCAN+rVV10": -0.3, "rev-vdW-DF2": -0.27, "PBE0-D3(BJ)": -0.26, "r²SCAN": -0.05}, {"member": "Kr", "note": "In 5 of 5 cells, r²SCAN+rVV10 gives -0.29, -0.32, -0.43, -0.04 and -0.41. Doubts: the film settled round the gas.", "r²SCAN+rVV10": -0.32, "rev-vdW-DF2": -0.28, "PBE0-D3(BJ)": -0.33, "r²SCAN": 0.0}, {"member": "Xe", "note": "In 5 of 5 cells, r²SCAN+rVV10 gives -0.18, -0.23, -0.55, 0.28 and -0.53. Doubts: the film settled round the gas.", "r²SCAN+rVV10": -0.23, "rev-vdW-DF2": -0.19, "PBE0-D3(BJ)": -0.34, "r²SCAN": 0.22}, {"member": "H₂", "note": "In 5 of 5 cells, r²SCAN+rVV10 gives -0.19, -0.18, -0.16, -0.19 and -0.16. Doubts: the gas sometimes reacted with the film in the learned potential.", "rev-vdW-DF2": -0.19, "r²SCAN": -0.06}, {"member": "HF", "note": "In 5 of 5 cells, r²SCAN+rVV10 gives -0.88, -0.91, -0.71, -0.78 and -0.78. Doubts: the gas sometimes reacted with the film in DFT, and often in the learned potential.", "r²SCAN+rVV10": -0.78, "PBE0-D3(BJ)": -0.69, "r²SCAN": -0.63}, {"member": "H₂O", "note": "In 5 of 5 cells, r²SCAN+rVV10 gives -1.10, -0.93, -0.76, -0.98 and -1.26. Doubts: the gas sometimes reacted with the film in DFT, and often in the learned potential.", "rev-vdW-DF2": -0.84, "PBE0-D3(BJ)": -0.95}, {"member": "NH₃", "note": "Doubts: the gas sometimes reacted with the film in the learned potential; the film settled round the gas.", "r²SCAN+rVV10": -1.41, "rev-vdW-DF2": -1.32, "PBE0-D3(BJ)": -1.44, "r²SCAN": -1.14}, {"member": "CH₄", "note": "In 5 of 5 cells, r²SCAN+rVV10 gives -0.34, -0.41, -0.45, -0.11 and -0.40. Doubts: the gas sometimes reacted with the film in the learned potential; the film settled round the gas.", "r²SCAN+rVV10": -0.4, "rev-vdW-DF2": -0.39, "PBE0-D3(BJ)": -0.41, "r²SCAN": -0.1}, {"member": "CO", "note": "In 5 of 5 cells, r²SCAN+rVV10 gives -0.68, -0.45, -0.42, -0.33 and -0.43. Doubts: the gas sometimes reacted with the film in the learned potential; the film settled round the gas.", "r²SCAN+rVV10": -0.43, "rev-vdW-DF2": -0.4, "PBE0-D3(BJ)": -0.45, "r²SCAN": -0.16}, {"member": "N₂", "note": "In 5 of 5 cells, r²SCAN+rVV10 gives -0.33, -0.34, -0.38, -0.21 and -0.37. Doubts: the gas sometimes reacted with the film in the learned potential; the film settled round the gas.", "r²SCAN+rVV10": -0.34, "rev-vdW-DF2": -0.3, "PBE0-D3(BJ)": -0.33, "r²SCAN": -0.06}, {"member": "NO", "note": "In 5 of 5 cells, r²SCAN+rVV10 gives -0.51, -0.50, -0.44, -0.48 and -0.43. Doubts: the gas sometimes reacted with the film in DFT; the film settled round the gas; a relaxation is unfinished; another electronic state may be lower.", "rev-vdW-DF2": -0.44, "PBE0-D3(BJ)": -0.32, "r²SCAN": -0.19}, {"member": "O₂", "note": "In 5 of 5 cells, r²SCAN+rVV10 gives -0.37, -0.38, -0.36, -0.31 and -0.33. Doubts: the film settled round the gas; another electronic state may be lower; a relaxation failed.", "r²SCAN+rVV10": -0.36, "rev-vdW-DF2": -0.34, "r²SCAN": -0.12}, {"member": "CO₂", "note": "In 5 of 5 cells, r²SCAN+rVV10 gives -0.60, -0.56, -0.56, -0.34 and -0.62. Doubts: the gas often reacted with the film in the learned potential.", "r²SCAN+rVV10": -0.56, "rev-vdW-DF2": -0.49, "PBE0-D3(BJ)": -0.51}]}, {"quantity": "the barrier to permeation, which is the highest energy on the lowest endless path minus the free gas's, in eV", "methods_and_checks": ["Plane-wave PAW DFT in VASP 6.6.1, at Γ, as medians over up to five periodic amorphous cells of about 100 to 150 atoms, each with one whole, neutral molecule or atom of the gas. The cells were quenched by a learned potential, or built by bond switching with an assumed chemistry, and then relaxed by DFT. A learned potential proposed the sites and paths, with N₂ standing in for O₂ and NO, and r²SCAN+rVV10 converged those that decide. The other methods are single points at its structures, and r²SCAN alone lacks long-range dispersion. There is no zero-point or thermal term. Only the whole gas is followed. One that reacts with a film may be held more tightly, or pass through in another form, which these values leave out. r²SCAN+rVV10's medians, with zero-point energy, were compared with measurements by marks that were set beforehand. Plain, melt-quenched amorphous SiO₂ passes, against silica glass. For He, Ne, H₂, O₂, Ar and N₂ the barriers to diffusion are off by 0.11 eV (14%) on average, and the permeabilities, at 200 to 1,000 °C, by a factor of 5. With Kr too, the permeabilities' activation energies are off by 0.16 eV (19%). Ar's barriers are too high, and O₂'s and N₂'s too low. SiO₂ of ordinary density that was built by bond switching is too open: its permeabilities are about 30 times too high, and their activation energies just miss their mark of 25%. A looser set of four barriers to diffusion, whose real films may differ from these cells, is off by 44%, and misses its mark of 35%. He's in amorphous ZrSiO₄ is within 1%, and water's is too low by under 10% in SiO₂ and by about a quarter in porous SiCOH, but H₂'s in hydrogenated carbon is six times too high. Against membranes that probably have pores or defects, with no mark, the activation energies of He and H₂ in SiC:H are six to eight times too high, and in the most methylated SiCOH, He's is about 20% too high and CO₂'s a third of the measured one. So a deposited film may pass a gas far more easily than these cells do. No other member was checked."], "members": [{"member": "He", "note": "In 5 of 5 cells, r²SCAN+rVV10 gives 0.24, 0.10, 0.45, 0.86 and 0.26.", "r²SCAN+rVV10": 0.26, "rev-vdW-DF2": 0.31, "PBE0-D3(BJ)": 0.22, "r²SCAN": 0.31}, {"member": "Ne", "note": "In 5 of 5 cells, r²SCAN+rVV10 gives 0.37, 0.10, 0.77, 1.58 and 0.39.", "r²SCAN+rVV10": 0.39, "rev-vdW-DF2": 0.54, "r²SCAN": 0.51}, {"member": "Ar", "note": "In 5 of 5 cells, r²SCAN+rVV10 gives 1.52, 0.67, 2.39, 4.29 and 1.41. Doubts: the film settled round the gas.", "r²SCAN+rVV10": 1.52, "rev-vdW-DF2": 1.64, "PBE0-D3(BJ)": 1.45, "r²SCAN": 1.76}, {"member": "Kr", "note": "In 5 of 5 cells, r²SCAN+rVV10 gives 2.20, 1.10, 3.37, 5.74 and 2.01. Doubts: the film settled round the gas.", "r²SCAN+rVV10": 2.2, "rev-vdW-DF2": 2.29, "PBE0-D3(BJ)": 2.03, "r²SCAN": 2.51}, {"member": "Xe", "note": "In 5 of 5 cells, r²SCAN+rVV10 gives 3.33, 1.93, 3.34, 6.15 and 3.08. Doubts: the film settled round the gas; a relaxation failed; a relaxation is unfinished; a cell's highest top wasn't reached; a cell's value may be too low.", "r²SCAN+rVV10": 3.33, "rev-vdW-DF2": 3.34, "PBE0-D3(BJ)": 2.97, "r²SCAN": 3.76}, {"member": "H₂", "note": "Doubts: the gas sometimes reacted with the film in DFT.", "r²SCAN+rVV10": 0.36, "rev-vdW-DF2": 0.43, "PBE0-D3(BJ)": 0.27, "r²SCAN": 0.46}, {"member": "HF", "note": "In 3 of 5 cells, r²SCAN+rVV10 gives -0.13, -0.20 and -0.08. Doubts: the gas sometimes reacted with the film in DFT, and often in the learned potential; the cells with no path may be the higher ones; in DFT the gas reacts on its path.", "r²SCAN+rVV10": -0.13, "rev-vdW-DF2": -0.07, "PBE0-D3(BJ)": -0.09, "r²SCAN": 0.03}, {"member": "H₂O", "note": "In 4 of 5 cells, r²SCAN+rVV10 gives 0.29, -0.19, 0.79 and 0.18. Doubts: the gas sometimes reacted with the film in DFT, and often in the learned potential; the cells with no path may be the higher ones; a relaxation failed; a cell's highest top wasn't reached; a lower path may have been missed.", "rev-vdW-DF2": 0.39, "r²SCAN": 0.46}, {"member": "NH₃", "note": "In 5 of 5 cells, r²SCAN+rVV10 gives 0.53, 0.14, 1.58, 2.39 and 0.60. Doubts: the gas sometimes reacted with the film in the learned potential; a lower path may have been missed; a cell's highest top wasn't reached; the film settled round the gas.", "PBE0-D3(BJ)": 0.51, "r²SCAN": 0.87}, {"member": "CH₄", "note": "Doubts: the gas sometimes reacted with the film in the learned potential; the film settled round the gas.", "r²SCAN+rVV10": 1.95, "rev-vdW-DF2": 2.09, "PBE0-D3(BJ)": 1.77, "r²SCAN": 2.26}, {"member": "CO", "note": "In 4 of 5 cells, r²SCAN+rVV10 gives 0.98, 0.54, 1.69 and 0.89. Doubts: the gas sometimes reacted with the film in the learned potential; the cells with no path may be the higher ones; the film settled round the gas.", "rev-vdW-DF2": 1.06, "PBE0-D3(BJ)": 0.88, "r²SCAN": 1.23}, {"member": "N₂", "note": "Doubts: the gas sometimes reacted with the film in the learned potential; the film settled round the gas; a relaxation failed.", "rev-vdW-DF2": 1.39, "PBE0-D3(BJ)": 1.23, "r²SCAN": 1.57}, {"member": "NO", "note": "In 4 of 5 cells, r²SCAN+rVV10 gives 0.68, 0.10, 1.37 and 0.73. Doubts: the gas sometimes reacted with the film in DFT; the cells with no path may be the higher ones; the film settled round the gas; a relaxation failed; a cell's value is only a lower bound; a relaxation is unfinished; another electronic state may be lower.", "PBE0-D3(BJ)": 0.85}, {"member": "O₂", "note": "In 4 of 5 cells, r²SCAN+rVV10 gives 0.72, 0.31, 1.35 and 2.09. Doubts: the gas sometimes reacted with the film in DFT; the cells with no path may be the higher ones; the film settled round the gas; another electronic state may be lower; in DFT the gas reacts on its path; the gas is partly an ion; spin has passed to the film.", "rev-vdW-DF2": 1.15, "PBE0-D3(BJ)": 1.21, "r²SCAN": 1.31}, {"member": "CO₂", "note": "In 3 of 5 cells, r²SCAN+rVV10 gives 0.80, 0.73 and 0.48. Doubts: the gas often reacted with the film in the learned potential; the cells with no path may be the higher ones; in DFT the gas reacts on its path.", "rev-vdW-DF2": 0.95, "PBE0-D3(BJ)": 0.78}]}, {"quantity": "the barrier to diffusion, which is the highest energy on the lowest endless path minus the lowest site's, in eV", "methods_and_checks": ["Plane-wave PAW DFT in VASP 6.6.1, at Γ, as medians over up to five periodic amorphous cells of about 100 to 150 atoms, each with one whole, neutral molecule or atom of the gas. The cells were quenched by a learned potential, or built by bond switching with an assumed chemistry, and then relaxed by DFT. A learned potential proposed the sites and paths, with N₂ standing in for O₂ and NO, and r²SCAN+rVV10 converged those that decide. The other methods are single points at its structures, and r²SCAN alone lacks long-range dispersion. There is no zero-point or thermal term. Only the whole gas is followed. One that reacts with a film may be held more tightly, or pass through in another form, which these values leave out. r²SCAN+rVV10's medians, with zero-point energy, were compared with measurements by marks that were set beforehand. Plain, melt-quenched amorphous SiO₂ passes, against silica glass. For He, Ne, H₂, O₂, Ar and N₂ the barriers to diffusion are off by 0.11 eV (14%) on average, and the permeabilities, at 200 to 1,000 °C, by a factor of 5. With Kr too, the permeabilities' activation energies are off by 0.16 eV (19%). Ar's barriers are too high, and O₂'s and N₂'s too low. SiO₂ of ordinary density that was built by bond switching is too open: its permeabilities are about 30 times too high, and their activation energies just miss their mark of 25%. A looser set of four barriers to diffusion, whose real films may differ from these cells, is off by 44%, and misses its mark of 35%. He's in amorphous ZrSiO₄ is within 1%, and water's is too low by under 10% in SiO₂ and by about a quarter in porous SiCOH, but H₂'s in hydrogenated carbon is six times too high. Against membranes that probably have pores or defects, with no mark, the activation energies of He and H₂ in SiC:H are six to eight times too high, and in the most methylated SiCOH, He's is about 20% too high and CO₂'s a third of the measured one. So a deposited film may pass a gas far more easily than these cells do. No other member was checked."], "members": [{"member": "He", "note": "In 5 of 5 cells, r²SCAN+rVV10 gives 0.29, 0.15, 0.49, 0.91 and 0.30.", "r²SCAN+rVV10": 0.3, "rev-vdW-DF2": 0.37, "PBE0-D3(BJ)": 0.27, "r²SCAN": 0.31}, {"member": "Ne", "note": "In 5 of 5 cells, r²SCAN+rVV10 gives 0.55, 0.27, 0.93, 1.77 and 0.56.", "r²SCAN+rVV10": 0.56, "PBE0-D3(BJ)": 0.55, "r²SCAN": 0.57}, {"member": "Ar", "note": "In 5 of 5 cells, r²SCAN+rVV10 gives 1.81, 0.98, 2.73, 4.45 and 1.71. Doubts: the film settled round the gas.", "r²SCAN+rVV10": 1.81, "rev-vdW-DF2": 1.9, "PBE0-D3(BJ)": 1.69, "r²SCAN": 1.78}, {"member": "Kr", "note": "In 5 of 5 cells, r²SCAN+rVV10 gives 2.49, 1.42, 3.81, 5.78 and 2.42. Doubts: the film settled round the gas.", "r²SCAN+rVV10": 2.49, "rev-vdW-DF2": 2.55, "PBE0-D3(BJ)": 2.32, "r²SCAN": 2.5}, {"member": "Xe", "note": "In 5 of 5 cells, r²SCAN+rVV10 gives 3.51, 2.16, 3.89, 5.87 and 3.61. Doubts: the film settled round the gas; a relaxation failed; a relaxation is unfinished; a cell's highest top wasn't reached; a cell's value may be too low.", "r²SCAN+rVV10": 3.61, "rev-vdW-DF2": 3.52, "PBE0-D3(BJ)": 3.31, "r²SCAN": 3.7}, {"member": "H₂", "note": "In 5 of 5 cells, r²SCAN+rVV10 gives 0.51, 0.27, 0.77, 1.40 and 0.52. Doubts: the gas sometimes reacted with the film in DFT.", "r²SCAN+rVV10": 0.52, "PBE0-D3(BJ)": 0.46, "r²SCAN": 0.52}, {"member": "HF", "note": "In 3 of 5 cells, r²SCAN+rVV10 gives 0.75, 0.71 and 0.70. Doubts: the gas sometimes reacted with the film in DFT, and often in the learned potential; the cells with no path may be the higher ones; in DFT the gas reacts on its path.", "PBE0-D3(BJ)": 0.69}, {"member": "H₂O", "note": "In 4 of 5 cells, r²SCAN+rVV10 gives 1.39, 0.73, 1.55 and 1.44. Doubts: the gas sometimes reacted with the film in DFT, and often in the learned potential; the cells with no path may be the higher ones; a relaxation failed; a cell's highest top wasn't reached; a lower path may have been missed.", "r²SCAN+rVV10": 1.42, "rev-vdW-DF2": 1.47, "PBE0-D3(BJ)": 1.43}, {"member": "NH₃", "note": "In 5 of 5 cells, r²SCAN+rVV10 gives 2.41, 1.54, 2.63, 3.61 and 3.11. Doubts: the gas sometimes reacted with the film in the learned potential; a lower path may have been missed; a cell's highest top wasn't reached; the film settled round the gas.", "r²SCAN+rVV10": 2.63, "rev-vdW-DF2": 2.69, "PBE0-D3(BJ)": 2.71, "r²SCAN": 2.63}, {"member": "CH₄", "note": "Doubts: the gas sometimes reacted with the film in the learned potential; the film settled round the gas.", "r²SCAN+rVV10": 2.3, "rev-vdW-DF2": 2.4, "PBE0-D3(BJ)": 2.12, "r²SCAN": 2.25}, {"member": "CO", "note": "Doubts: the gas sometimes reacted with the film in the learned potential; the cells with no path may be the higher ones; the film settled round the gas.", "r²SCAN+rVV10": 1.49, "rev-vdW-DF2": 1.57, "PBE0-D3(BJ)": 1.39, "r²SCAN": 1.5}, {"member": "N₂", "note": "Doubts: the gas sometimes reacted with the film in the learned potential; the film settled round the gas; a relaxation failed.", "rev-vdW-DF2": 1.75, "PBE0-D3(BJ)": 1.6, "r²SCAN": 1.69}, {"member": "NO", "note": "Doubts: the gas sometimes reacted with the film in DFT; the cells with no path may be the higher ones; the film settled round the gas; a relaxation failed; a cell's value is only a lower bound; a relaxation is unfinished; another electronic state may be lower.", "rev-vdW-DF2": 1.26, "PBE0-D3(BJ)": 1.12}, {"member": "O₂", "note": "Doubts: the gas sometimes reacted with the film in DFT; the cells with no path may be the higher ones; the film settled round the gas; another electronic state may be lower; in DFT the gas reacts on its path; the gas is partly an ion; spin has passed to the film.", "rev-vdW-DF2": 1.48, "PBE0-D3(BJ)": 1.47, "r²SCAN": 1.42}, {"member": "CO₂", "note": "Doubts: the gas often reacted with the film in the learned potential; the cells with no path may be the higher ones; in DFT the gas reacts on its path.", "rev-vdW-DF2": 1.38, "PBE0-D3(BJ)": 1.28, "r²SCAN": 1.3}]}]}